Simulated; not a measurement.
{"formula": "Sr6CaHf(BO3)6", "space_group": "R-3", "property": "point defect", "of": {"defect": "interstitial H"}, "method": {"name": "r²SCAN supercell at one k-point, searched from several starting structures in PBEsol, corrected for its size, and set against HSE06's band edges", "program": "VASP 6.6.1, with our DFT code for the band edges and the permittivity, and pydefect 0.10.1 for the correction", "known_error": "Hydrogen's levels were 0.07 eV from measured ones on average in eight semiconductors, though in wide gaps it came out deep where a shallow state is also seen; formation energies were 0.5 eV off for Schottky and Frenkel pairs, nearly all in halides, and a like calculation of neutral oxygen vacancies was 0.8 eV off."}, "notes": ["Charges from +1 to −1 were calculated, in a supercell of 128 atoms whose images lie 12.3 Å apart. There, at one mean-value k-point, away from Γ, VASP relaxed eleven defect structures with PBEsol, and then, with r²SCAN, the best at each charge that the defect held. A relaxation stops, often at its first step in the second functional, once it is predicted to gain under 4 meV more in the first or 8 meV in the second, and that gain is counted. One that runs out of steps may have up to 50 meV left. The size correction (after Kumagai and Oba) uses a static permittivity of 11.5 to 11.7 by axis.", "Only its likeliest places were calculated, so a lower one may have been missed. Only the nearest neighbours are listed, so longer bonds may be left out. HSE06 often makes so wide a gap too narrow, by a few tenths of an eV or, in the widest, by over 2 eV, so levels may lie further from one edge or both than is given, and one just inside the true gap may be missed. The edges' error also passes into the formation energies of charged states, and of those with a shallow or localised carrier.", "The remaining notes are on the crystal's structure and ground state.", "The gap in r²SCAN is typically 20 to 30% too narrow, by our tests."], "values": {"host_band_gap_eV": 6.46, "stable_charges": [1, -1], "transition_levels": [{"charges": "+1/-1", "above_valence_band_eV": 3.7, "below_conduction_band_eV": 2.76}], "formation_energy_with_fermi_level_at_valence_band_top_eV": {"+1": -1.67, "-1": 5.74}, "formation_energy_with_fermi_level_in_mid_gap_eV": 1.56, "growth_for_these_energies": {"favours_the_defect": "most", "chemical_potentials_from_elements_at_0_K_eV": {"H": -0.71}, "in_equilibrium_with": ["H₂ gas at 1000 K and 1 bar"]}}, "structure": {"cell": {"a": 12.291, "c": 9.325}, "sites": [["Sr", "18f", 0.0362, 0.4666, 0.3128], ["Ca", "3a", 0, 0, 0], ["Hf", "3b", 0, 0, 0.5], ["B", "18f", 0.0597, 0.1961, 0.2376], ["O", "18f", 0.0068, 0.2641, 0.1906], ["O", "18f", 0.0345, 0.8669, 0.1538], ["O", "18f", 0.0437, 0.1587, 0.3825]], "relaxed_in": "r²SCAN", "starting_structure": "a calculated one from the Materials Cloud three-dimensional crystals database, as copied in the data set Massive Atomic Diversity"}, "ground_state": {"method": "r²SCAN", "program": "our DFT code", "energy_above_hull_meV_per_atom": 0, "magnetic_order": "none"}, "notes_on_the_results": {"notes": ["Aligned by the mean electrostatic potential, HSE06's valence-band top lies 0.84 eV below r²SCAN's, and its conduction-band bottom 0.32 eV above r²SCAN's, whose gap is 5.30 eV with the supercell's settings. These values leave out spin–orbit coupling, which narrows the ground state's gap by 0.03 eV. Unless it is said below, a deep level stays put while those edges move, so its depth changes by that edge's shift.", "The level (+1/−1) takes more than one electron at once (negative U), and there the charge 0 lies 1.35 eV higher.", "At a charge of +1, it has 1 O at 1.01 Å. At a charge of −1, it has 1 B at 1.29 Å.", "With the Fermi level at the valence-band top, the formation energy is 3.38 eV at a charge of 0. By these runs that charge is never stable.", "H₂ is taken as no richer than at 1000 K and 1 bar, and all else is at 0 K. Steam and hydrogen's other gaseous compounds are counted only as solids at 0 K, so in a crystal that hydrogen reduces easily the true formation energy is higher. With the Fermi level less than 1.67 eV above the valence-band top, or less than 0.72 eV below the conduction-band bottom, its energy is below zero, so it would form until it had pushed the Fermi level back."]}, "run_times": {"this_property": ["Our DFT code, HSE06 single point with band energies (32 atoms, 3×3×3 k-mesh, bands at 1 k-point): 1.8 min on 16 vCPUs (AMD EPYC).", "Our DFT code, r²SCAN single point with band energies (32 atoms, 54 k-points, bands at 4 k-points): 8 s on 16 vCPUs (AMD EPYC).", "Our DFT code, r²SCAN DFPT Γ-point phonons, permittivity and Born charges with their ground state (32 atoms, 3×3×3 k-mesh, further k-points of its own for the field's response): 65 s on 16 vCPUs (AMD EPYC).", "pydefect, finite-size charge corrections, 11 runs: 2 to 3 s each on 4 vCPUs, summing to 25 s.", "Its runs, timed or not, include those on the perfect crystal, and any on an element, but not those behind its hull of competing phases."]}}